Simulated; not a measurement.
{"formula": "V5Cr", "space_group": "Cmmm", "property": "magnetic ground state among collinear orders", "method": {"name": "r²SCAN", "program": "dft", "known_error": "On metals of V to Ni other than oxides and halides in our tests, it told rightly whether a magnet has a net moment or is an antiferromagnet in 82 of 96, made strong magnets' net moments 14% too large on average, and gave moments to 13 of 22 that have no magnetic order. Its competing phases and elements may have used one too. Put on one zero, their energies agreed within 0.13 meV per atom in nine of ten, but about one magnetic run in fifty ended in another state."}, "notes": ["The moments are spins alone, and a site's is that within a sphere whose radius is about 0.4 of its atom's shortest bond.", "A label such as V1 counts that element's sites, in the structure's order.", "The polarisation is averaged over about 0.1 eV.", "Moments that are too large can reverse the polarisation's sign, as they do in iron.", "r²SCAN puts the magnetic metals Cr, Fe and Co too low in energy beside many of their compounds, so one that has been made can seem unstable, most of all where that element is among its competing phases.", "In our tests r²SCAN made most magnetic metals' net moments too large, a few by over half. A weak moment can be several times too large, and even a large one may not be real."], "caution": "Some of these results are doubtful; see the notes after them.", "structure": {"cell": {"a": 4.146, "b": 12.751, "c": 2.958}, "sites": [["V", "2a", 0, 0, 0], ["V", "4i", 0, 0.3379, 0], ["V", "4j", 0, 0.1696, 0.5], ["Cr", "2c", 0.5, 0, 0.5]], "relaxed_in": "r²SCAN", "starting_structure": "a calculated one from the Alexandria database"}, "values": {"magnetic_order": "ferrimagnetic", "kind_of_order_is_decided_in_this_method": true, "net_moment_μB_per_formula_unit": 1.22, "magnetisation_T": 0.18, "site_moments_μB": {"V1": 0.79, "V2": 0.31, "V3": 0.31, "Cr": -1.15}, "spin_polarisation_at_fermi_level_percent": 3, "list_of_orders": [{"order": "the ground state's order (spins opposed in all of the Cr–V1 pairs at 2.55 Å and none of the V3–V3 pairs at 2.92 Å)", "energy_meV_per_magnetic_atom": -18.1}, {"order": "spins opposed in all of the V3–V3 pairs at 2.92 Å (0.5 μB on only 2/3 of the V and no moment on Cr)", "energy_meV_per_magnetic_atom": -2.9}, {"order": "no moments", "energy_meV_per_magnetic_atom": 0}]}, "ground_state": {"method": "r²SCAN", "program": "dft", "energy_above_hull_meV_per_atom": 16}, "notes_on_the_results": {"notes": ["By their coarse meshes of k-points, the list's energies can be several meV off.", "Spins are opposed in all of the Cr–V1 pairs at 2.55 Å and in none of the Cr–Cr pairs at 2.96 Å.", "No state is clearly lower than this one, of those found from 54 collinear starts. The list's distances and energies, per magnetic atom, are from rougher runs with fewer k-points, on one structure close to the final one. With the two compared states relaxed and with the full k-points, this state lies 14.1 meV per magnetic atom below the state without moments. The atoms that count as magnetic here are 1/5 of the V and all of the Cr."]}}